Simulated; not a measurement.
{"formula": "BaLa2In2Se7", "space_group": "Pbam", "property": "Bader charges", "method": {"name": "r²SCAN+rVV10, with Bader's analysis of the density", "program": "our DFT code", "known_error": "In our tests on over 100 crystals, our DFT code's and VASP's mean charges of an element differed by 0.01 e in the median, and by about 0.3 e at most, in perchlorates, where our DFT code's match a calculation with all the electrons."}, "notes": ["Sites are numbered by element in the order of the structure's list, and are given only where an element's atoms differ by 0.05 e or more.", "A Bader charge is not an oxidation state: in a salt it's usually smaller, and in an alloy it also counts how the atoms share the space.", "Our own script averages the atoms' charges, and gives any maximum of the density on a bond between two like atoms of a non-metal or metalloid to those atoms.", "The remaining notes are on the crystal's structure and ground state.", "The gap in r²SCAN+rVV10 is typically 20 to 30% too narrow, by our tests."], "structure": {"cell": {"a": 12.138, "b": 12.955, "c": 4.207}, "sites": [["Ba", "2a", 0, 0, 0], ["La", "4g", 0.1184, 0.3566, 0], ["In", "4h", 0.2132, 0.6207, 0.5], ["Se", "2d", 0, 0.5, 0.5], ["Se", "4g", 0.1409, 0.717, 0], ["Se", "4h", 0.08, 0.1939, 0.5], ["Se", "4h", 0.2109, 0.9344, 0.5]], "relaxed_in": "r²SCAN+rVV10", "starting_structure": "a calculated one from the Open Quantum Materials Database"}, "values": {"mean_charges_e": {"Ba": 1.5, "La": 1.87, "In": 1.13, "Se": -1.07}, "charges_of_unlike_sites_e": {"Se1": -1.23, "Se2": -0.9, "Se3": -1.15, "Se4": -1.09}, "mean_basin_volumes_Å3": {"Ba": 27.4, "La": 21.8, "In": 18.5, "Se": 31.8}}, "ground_state": {"method": "r²SCAN+rVV10", "program": "our DFT code", "energy_above_hull_meV_per_atom": 0, "magnetic_order": "none"}, "run_times": {"this_property": ["Our DFT code, r²SCAN+rVV10 single point with Bader charges (24 atoms, 81 k-points): 27 s on 16 vCPUs (AMD EPYC)."]}}